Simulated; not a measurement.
{"formula": "ZnAlSbTe", "space_group": "R3m", "property": "point defect", "of": {"defect": "Sb on Te's site"}, "method": {"name": "HSE06 supercell at one k-point, with the atoms held where r²SCAN+rVV10 left them after a search in PBEsol, and corrected for its size", "program": "VASP 6.6.1, with our DFT code for the band gap and the permittivities, and pydefect 0.10.1 for the correction", "known_error": "This sort of defect wasn't checked systematically, but donors' levels deeper than 0.1 eV were 0.3 eV from measured ones on average, and anion vacancies' 0.5 eV."}, "notes": ["Charges from +1 to −1 were calculated, in a supercell of 48 atoms whose images lie 11.5 Å apart. There, at one mean-value k-point, away from Γ, VASP relaxed eight defect structures with PBEsol, and then, with r²SCAN+rVV10, the best at each charge that the defect held. A relaxation stops, often at its first step in the second functional, once it is predicted to gain under 4 meV more in the first or 8 meV in the second, and that gain is counted. One that runs out of steps may have up to 50 meV left. The size correction (after Kumagai and Oba) uses a static permittivity of 11.0 to 11.2 by axis.", "Only the nearest neighbours are listed, so longer bonds may be left out.", "A shallow level's depth isn't the hybrid's own, since the model takes its mass and permittivity from the study in r²SCAN.", "The remaining notes are on the crystal's structure and ground state.", "The gap in r²SCAN+rVV10 is typically 20 to 30% too narrow, by our tests.", "With spin–orbit coupling a gap in r²SCAN+rVV10 is usually too narrow, so it needn't be nearer the real one than the gap without."], "caution": "Some of these results are doubtful; see the notes after them.", "values": {"host_band_gap_eV": 2.05, "stable_charges": [0, -1], "transition_levels": [{"charges": "0/-1", "above_valence_band_eV": 0.05, "below_conduction_band_eV": 2.0, "kind": "shallow acceptor"}]}, "structure": {"cell": {"a": 4.33, "c": 21.197}, "sites": [["Zn", "3a", 0, 0, 0], ["Al", "3a", 0, 0, 0.4969], ["Sb", "3a", 0, 0, 0.1229], ["Te", "3a", 0, 0, 0.6225]], "relaxed_in": "r²SCAN+rVV10", "starting_structure": "a calculated one from the Alexandria database"}, "ground_state": {"method": "r²SCAN+rVV10", "program": "our DFT code", "energy_above_hull_meV_per_atom": 9, "magnetic_order": "none"}, "notes_on_the_results": {"notes": ["VASP then ran HSE06 on two of the defect's structures and on the perfect cell, with the atoms held. Those are the states that were stable in r²SCAN or might become so, and the hybrid hasn't tested any other charge. The valence-band top is the perfect cell's highest level, moved by r²SCAN's step from its k-point to the true top, and the gap of 2.1 eV is HSE06's by our DFT code. These values leave out spin–orbit coupling, which narrows the ground state's gap by 0.22 eV.", "As the Fermi level rises through the gap, the defect's charge goes from 0 to −1. (0/−1) is shallow: no deeper state of its hole was found, and a hydrogen-like model with a calculated band mass of 0.49 free-electron masses binds it by roughly 0.054 eV. No positive state was found to be stable in the gap.", "Counting from the valence-band top, the study from r²SCAN+rVV10's energies, in the same gap, has (0/−1) shallow, about 0.054 eV from the valence-band top by a hydrogen-like model.", "At a charge of −1, it has 3 Zn at 2.57 Å and 1 Al at 2.61 Å, where Te had 1 Al at 2.66 Å and 3 Zn at 2.67 Å.", "In HSE06 some of the charge is in a band at a charge of 0, so that state is left out.", "These further numbers aren't settled. A state at a charge of 0 isn't counted, since some of the charge is in a band. If it is counted, then by HSE06's own states, at 0 and −1, (0/−1) lies 0.24 eV above the valence-band top. The energy of so spread a hole depends on the cell. At its one k-point, the perfect crystal's highest filled level lies 0.15 eV below the valence-band top, and the hole gains up to 0.10 eV by exchange with itself."]}, "run_times": {"this_property": ["Our DFT code, r²SCAN single point, 2 runs (4 atoms): 4 s (108 k-points) and 7 s (392 k-points) on 4 vCPUs (Intel Xeon 6975P-C).", "Our DFT code, r²SCAN single point with band energies, 3 runs (4 atoms): from 6 s (196 k-points, bands at 4 k-points) to 7 s (108 k-points, bands at 9 k-points) on 4 vCPUs, summing to 20 s.", "Our DFT code, HSE06 single point (4 atoms, 108 k-points): 27 s on 16 vCPUs (AMD EPYC).", "Our DFT code, r²SCAN DFPT Γ-point phonons, permittivity and Born charges with their ground state (4 atoms, 196 k-points, further k-points of its own for the field's response): 30 s on 16 vCPUs (AMD EPYC).", "pydefect, finite-size charge corrections, 8 runs: 2 to 3 s each on 4 vCPUs (AMD EPYC), summing to 17 s.", "Its runs, timed or not, include those on the perfect crystal, and the semilocal search for the defect's structures."]}}